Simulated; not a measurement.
{"formula": "MnCo3Zn2", "space_group": "Cmmm", "property": "relaxed structure and formation energy", "method": {"name": "r²SCAN", "program": "dft", "known_error": "On magnetic metals in our tests, it missed measured formation enthalpies by 0.08 eV per atom and volumes by 2% on average. Its competing phases and elements may have used any of our builds. Put on one zero, their energies agreed within 0.13 meV per atom in nine of ten, but about one magnetic run in fifty ended in another state."}, "notes": ["A learned potential took the relaxation's first steps, and DFT finished it. No distortion of lower symmetry was looked for, except any that an order of spins or orbitals brings, so the crystal may be unstable against one.", "The hull is built from a list of measured and predicted phases of these elements, in the same method. Most of those were relaxed by a learned potential and then loosely by DFT, which in a few left the potential's cell as it was.", "In our tests the cohesive energies of 22 transition metals missed by 0.4 eV per atom on average, and a compound carries its elements' errors in proportion.", "The states at the Fermi level are averaged over about 0.1 eV.", "A label such as Co1 counts that element's sites, in the structure's order.", "The formation energy is relative to antiferromagnetic δ-Mn (lower in r²SCAN than its usual form), ferromagnetic fcc Co (lower in r²SCAN than its usual form) and hcp Zn.", "Our list of phases has no other structure of this formula, so none was compared.", "r²SCAN puts the magnetic metals Cr, Fe and Co too low in energy beside many of their compounds, so one that has been made can seem unstable, most of all where that element is among its competing phases. In our tests, the formation energies of CoSb, Co₂P, Zr₂Co, HfCo₂, FeGe, FeSi and Cr₃Si lay about 0.1 to 0.2 eV per atom above measured ones, but those of Pt's alloys with Cr or Fe (CrPt₃, FePt, FePt₃ and Fe₃Pt) lay about as far below.", "r²SCAN can give a metal moments that are too large, or that the real one lacks, and can choose the wrong order."], "structure": {"cell": {"a": 4.141, "b": 12.408, "c": 5.54}, "sites": [["Mn", "4i", 0, 0.1651, 0], ["Co", "4k", 0, 0, 0.2589], ["Co", "8n", 0, 0.3325, 0.2482], ["Zn", "2b", 0.5, 0, 0], ["Zn", "2c", 0.5, 0, 0.5], ["Zn", "4j", 0, 0.1678, 0.5]], "relaxed_in": "r²SCAN", "before_relaxation": {"source": "a calculated one from the Alexandria database", "space_group": "Cmmm", "cell": {"a": 4.035, "b": 12.124, "c": 5.718}, "sites": [["Mn", "4i", 0, 0.1644, 0], ["Co", "4k", 0, 0, 0.2457], ["Co", "8n", 0, 0.3296, 0.2375], ["Zn", "2b", 0.5, 0, 0], ["Zn", "2c", 0.5, 0, 0.5], ["Zn", "4j", 0, 0.1669, 0.5]]}}, "values": {"formation_energy_eV_per_atom": 0.029, "energy_above_hull_meV_per_atom": 139, "cohesive_energy_eV_per_atom": 3.36, "band_gap_eV": 0.0, "states_at_fermi_level_per_eV_per_atom": 0.67, "unenhanced_sommerfeld_coefficient_mJ_per_K2_per_mol_of_atoms": 1.59, "density_g_per_cm3": 8.46, "volume_Å3_per_atom": 11.86, "magnetic_order": "ferromagnetic", "kind_of_order_is_decided_in_this_method": true, "net_moment_μB_per_formula_unit": 7.43, "dimensions_of_bonding": 3, "is_polar": false, "nearest_neighbours_Å": {"Co–Zn": 2.46, "Mn–Co": 2.49}, "neighbours": {"Mn": "8 Co (6 at 2.49 and 2 at 2.50 Å), 4 Zn (2 at 2.77 and 2 at 2.91 Å) and 2 Mn at 2.95 Å", "Co1": "6 Zn (2 at 2.46, 2 at 2.47 and 2 at 2.52 Å), 2 Mn at 2.50 Å and 6 Co (1 at 2.67, 1 at 2.87 and 4 at 2.93 Å)", "Co2": "5 Zn (1 at 2.47, 1 at 2.49 and 3 at 2.50 Å), 3 Mn at 2.49 Å and 6 Co at 2.75 to 2.93 Å", "Zn1": "8 Co (4 at 2.49 and 4 at 2.52 Å), 2 Zn at 2.77 Å and 4 Mn at 2.91 Å", "Zn2": "8 Co (4 at 2.46 and 4 at 2.50 Å) and 2 Zn at 2.77 Å", "Zn3": "8 Co (4 at 2.47 and 4 at 2.50 Å), 2 Mn at 2.77 Å and 4 Zn (2 at 2.91 and 2 at 2.94 Å)"}, "lowest_mixture_of_other_formulas": [{"formula": "Co2Zn3", "space_group": "P4_132", "share_of_atoms": 0.476, "formation_energy_eV_per_atom": -0.069, "structure_is_from": "our own calculations"}, {"formula": "MnCo2", "space_group": "Cmmm", "share_of_atoms": 0.429, "formation_energy_eV_per_atom": -0.151, "structure_is_from": "our own calculations"}, {"formula": "MnCoZn2", "space_group": "I4/mmm", "share_of_atoms": 0.095, "formation_energy_eV_per_atom": -0.135, "structure_is_from": "Alexandria"}], "energy_above_that_mixture_meV_per_atom": 139}, "run_times": {"relaxation_and_ground_state": ["The learned potential PET-OMat, first guess at the structure, which DFT may not use (12 atoms): 10 s on 4 vCPUs (AMD EPYC).", "r²SCAN single point, 2 runs (spin-polarised): 30 s (12 atoms, 72 k-points) and 59 s (24 atoms, 40 k-points) on 4 vCPUs (Intel Xeon).", "r²SCAN single point, 34 runs (spin-polarised): from 9 s (12 atoms, 320 k-points, light settings) to 3.1 min (48 atoms, 96 k-points, light settings) on 16 vCPUs, summing to 23 min.", "r²SCAN relaxation, 9 runs (spin-polarised): from 26 s (24 atoms, 135 k-points, 2 steps) to 18 min (48 atoms, 72 k-points, 20 steps) on 16 vCPUs, summing to 27 min.", "r²SCAN single point with band energies (12 atoms, 576 k-points, bands at 256 k-points, spin-polarised): 89 s on 16 vCPUs (Intel Xeon).", "Together these used 14 vCPU-hours."]}}